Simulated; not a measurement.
{"formula": "C2H4N8O2Zn", "space_group": "C2/c", "property": "electric field gradients and quadrupole couplings", "method": {"name": "r²SCAN+rVV10", "program": "dft", "known_error": "In our tests on 74 crystals, 83 quadrupole couplings of various elements lay typically 10% from the measured ones, and within 25% four times in five, though small ones can be far off."}, "notes": ["The gradients are for atoms at rest. Vzz is the tensor's principal value of largest size. A coupling is the size of eQVzz/h, for the isotope's tabulated quadrupole moment Q (Stone, IAEA, INDC(NDS)-0833, 2021). A site's number counts its element's sites in the structure's order.", "Our tests had no ²H, and no ¹⁴N in a molecule. Where water or a CH₃, NH₃ or NH₄ group turns, a measured coupling is an average, and can be far smaller.", "The remaining notes are on the crystal's structure and ground state.", "The gap in r²SCAN+rVV10 is typically 20 to 30% too narrow, by our tests."], "caution": "Some of these results are doubtful; see the notes after them.", "values": {"sites": {"Zn": {"Vzz_1e21_V_per_m2": 2.36, "asymmetry": 0.7, "isotope": "67Zn", "quadrupole_coupling_size_MHz": 6.98, "highest_NQR_line_MHz": 1.94}, "C": {"Vzz_1e21_V_per_m2": -1.11, "asymmetry": 0.87}, "O": {"Vzz_1e21_V_per_m2": -14.4, "asymmetry": 0.63, "isotope": "17O", "quadrupole_coupling_size_MHz": 8.9, "highest_NQR_line_MHz": 2.5}, "N1": {"Vzz_1e21_V_per_m2": -7.08, "asymmetry": 0.67, "Vzz_axis": "at 66° to its shortest bond (to N)", "isotope": "14N", "quadrupole_coupling_size_MHz": 3.5, "highest_NQR_line_MHz": 3.21}, "N2": {"Vzz_1e21_V_per_m2": -8.22, "asymmetry": 0.44, "Vzz_axis": "at 64° to its shortest bond (to N)", "isotope": "14N", "quadrupole_coupling_size_MHz": 4.06, "highest_NQR_line_MHz": 3.5}, "N3": {"Vzz_1e21_V_per_m2": -8.53, "asymmetry": 0.59, "Vzz_axis": "at 55° to its shortest bond (to N)", "isotope": "14N", "quadrupole_coupling_size_MHz": 4.21, "highest_NQR_line_MHz": 3.78}, "N4": {"Vzz_1e21_V_per_m2": -6.73, "asymmetry": 0.96, "Vzz_axis": "at 53° to its shortest bond (to N)", "isotope": "14N", "quadrupole_coupling_size_MHz": 3.33, "highest_NQR_line_MHz": 3.3}, "H1": {"Vzz_1e21_V_per_m2": 3.44, "asymmetry": 0.14, "isotope": "2H", "quadrupole_coupling_size_MHz": 0.237, "highest_NQR_line_MHz": 0.186}, "H2": {"Vzz_1e21_V_per_m2": 3.24, "asymmetry": 0.14, "isotope": "2H", "quadrupole_coupling_size_MHz": 0.224, "highest_NQR_line_MHz": 0.176}}}, "structure": {"cell": {"a": 10.687, "b": 10.424, "c": 7.486, "beta": 127.69}, "sites": [["Zn", "4e", 0, 0.2138, 0.25], ["C", "8f", 0.0835, 0.4943, 0.3418], ["O", "8f", 0.005, 0.2211, 0.5284], ["N", "8f", 0.1638, 0.3842, 0.4025], ["N", "8f", 0.1755, 0.4093, 0.9759], ["N", "8f", 0.1834, 0.038, 0.8757], ["N", "8f", 0.1906, 0.0848, 0.42], ["H", "8f", 0.0458, 0.1504, 0.6367], ["H", "8f", 0.0771, 0.2686, 0.9779]], "relaxed_in": "r²SCAN+rVV10", "starting_structure": "a measured one from the Crystallography Open Database"}, "ground_state": {"method": "r²SCAN+rVV10", "program": "dft", "energy_above_hull_meV_per_atom": 230, "magnetic_order": "none"}, "notes_on_the_results": {"notes": ["By Löwdin's projections, N1's p orbital along the axis of Vzz holds 1.53 electrons, and the two across it 1.15 each on average; N2's p orbital along the axis of Vzz holds 1.52 electrons, and the two across it 1.12 each on average; N3's p orbital along the axis of Vzz holds 1.46 electrons, and the two across it 1.07 each on average. These counts move charge from anions to cations, so they compare only between sites with like neighbours, and to about 0.03 electron. In our tests such counts followed large changes of a gradient, but not always those of about 10%.", "Where the asymmetry is near 1, Vzz's sign and axis say little."]}, "run_times": {"this_property": ["r²SCAN+rVV10 single point with electric field gradients (34 atoms, 5×5×5 k-mesh): 9 s on 16 vCPUs (AMD EPYC).", "r²SCAN+rVV10 single point (34 atoms, 5×5×5 k-mesh): 20 s on 16 vCPUs (AMD EPYC).", "Together these used 7.7 vCPU-minutes."]}}